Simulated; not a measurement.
{"formula": "NaHgIF2", "space_group": "P2_1/m", "property": "refractive index and optical absorption", "method": {"name": "r²SCAN+rVV10 by independent particles, moved to HSE06's gap, without excitons, local fields, phonons or spin–orbit coupling", "program": "dft", "known_error": "In our tests on 54 crystals with direct gaps over 1.2 eV, it missed the refractive index measured below the gap by 3% on average, while Abbe numbers were about a quarter too high, and absorption near the edge was often only half the measured."}, "notes": ["If p, d or f levels of Hg and I form a band edge, spin–orbit coupling mixes them, which can brighten a weak or forbidden transition, though not one that parity forbids, and can shrink the spread between polarisations.", "The onsets share the error of HSE06's gap. In our tests on 150 semiconductors to which it gave 1 to 4 eV, HSE06 missed the measured gap by 0.3 eV on average, and was up to about 1 eV too narrow in ionic ones.", "The remaining notes are on the crystal's structure and ground state.", "The gap of a halide in r²SCAN+rVV10 is typically 25 to 35% too narrow, by our tests.", "With spin–orbit coupling a gap in r²SCAN+rVV10 is usually too narrow, so it needn't be nearer the real one than the gap without."], "caution": "Some of these results are doubtful; see the notes after them.", "structure": {"cell": {"a": 6.429, "b": 4.366, "c": 7.677, "beta": 102.48}, "sites": [["Na", "2e", 0.1248, 0.25, 0.4053], ["Hg", "2e", 0.193, 0.25, 0.9093], ["I", "2e", 0.5229, 0.25, 0.7565], ["F", "2e", 0.9452, 0.25, 0.6236], ["F", "2e", 0.9974, 0.25, 0.1086]], "relaxed_in": "r²SCAN+rVV10", "starting_structure": "a calculated one from the Alexandria database"}, "values": {"refractive_index_at_long_wavelengths": 1.93, "electronic_permittivity": 3.72, "refractive_index_at_589_nm": 2.01, "refractive_index_at_589_nm_by_polarisation": {"along b": 1.87, "at 45° from c": 1.91, "at 33° from a": 2.23}, "birefringence_at_long_wavelengths": 0.307, "birefringence_at_589_nm": 0.359, "abbe_number": 14, "onset_of_direct_absorption_at_1_per_μm_eV": 2.96, "onset_above_band_gap_eV": 0.16, "onset_of_direct_absorption_at_10_per_μm_eV": 4.05, "direct_absorption_at_589_nm_per_μm": 0, "efficiency_of_an_ideal_solar_cell_0.5_μm_thick_by_direct_absorption_percent": 5.4}, "ground_state": {"method": "r²SCAN+rVV10", "program": "dft", "energy_above_hull_meV_per_atom": 44, "magnetic_order": "none"}, "notes_on_the_results": {"notes": ["Every transition is moved up by 0.71 eV, which makes the least direct gap 2.80 eV, as in HSE06. That is also its band gap.", "The transition across r²SCAN+rVV10's least direct gap, at Γ, is weak: its Kane energy 2|p|²/m is 0.56 eV, as a mean over polarisations. The first transition at that point whose mean Kane energy is 1 eV or more lies 1.07 eV higher.", "Some polarisation reaches 1 per μm at 2.82 eV, and at 3.56 eV all of them do, a spread of 0.74 eV. The first polarisation lies along b and the last at 23° from a, 90° apart.", "Up to 10 eV, the mean ε₂, smoothed by 0.1 eV, has peaks of 3.9 at 4.8 eV, 3.0 at 6.0 eV, 5.9 at 7.7 eV and 4.5 at 8.5 eV.", "Sunlight (AM1.5G) offers 3.1 mA/cm² above the band gap of 2.80 eV, of which a film 500 nm thick on a mirror, with no reflection at its front, absorbs 2.3. With only the radiative loss of a perfect absorber with that gap, a film's efficiency would be 5.4%.", "Spin–orbit coupling, which is left out, narrows the least direct gap by 0.29 eV, and may move the onsets by as much. The Abbe number would be lower, with the edge so near to blue light."]}, "run_times": {"this_property": ["HSE06 single point with band energies (10 atoms, 50 k-points, bands at 3 k-points): 31 s on 16 vCPUs (Intel Xeon).", "r²SCAN+rVV10 single point with independent-particle optics (10 atoms, 80 k-points, 101 bands, k·p interpolation between the k-points): 79 s on 4 vCPUs (Intel Xeon).", "r²SCAN+rVV10 single point with independent-particle optics (10 atoms, 80 k-points, 1 k-point for the optics, 17 empty bands): 37 s on 4 vCPUs (Intel Xeon).", "Together these used 16 vCPU-minutes."]}}